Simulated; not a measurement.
{"formula": "NbN", "space_group": "P6_3/mmc", "property": "Bader charges", "method": {"name": "r²SCAN, with Bader's analysis of the density", "program": "our DFT code", "known_error": "In our tests on over 100 crystals, our DFT code's and VASP's mean charges of an element differed by 0.01 e in the median, and by about 0.3 e at most, in perchlorates, where our DFT code's match a calculation with all the electrons."}, "notes": ["Sites are numbered by element in the order of the structure's list, and are given only where an element's atoms differ by 0.05 e or more.", "A Bader charge is not an oxidation state: in a salt it's usually smaller, and in an alloy it also counts how the atoms share the space.", "Our own script averages the atoms' charges, and gives any maximum of the density on a bond between two like atoms of a non-metal or metalloid to those atoms.", "Electrons between the atoms, as in an electride, count as an atom's unless the density has a maximum there.", "The remaining notes are on the crystal's structure and ground state.", "A crystal with this formula and space group has been made, but this one began from another, predicted structure, and needn't have the same arrangement of atoms."], "structure": {"cell": {"a": 2.964, "c": 11.308}, "sites": [["Nb", "4f", "1/3", "2/3", 0.1236], ["N", "2a", 0, 0, 0], ["N", "2b", 0, 0, 0.25]], "relaxed_in": "r²SCAN", "starting_structure": "a calculated one from the Open Quantum Materials Database"}, "values": {"mean_charges_e": {"Nb": 1.62, "N": -1.62}, "charges_of_unlike_sites_e": {"N1": -1.66, "N2": -1.59}, "mean_basin_volumes_Å3": {"Nb": 11.5, "N": 10.0}}, "ground_state": {"method": "r²SCAN", "program": "our DFT code", "energy_above_hull_meV_per_atom": 0, "magnetic_order": "none"}, "run_times": {"this_property": ["Our DFT code, r²SCAN single point with Bader charges (8 atoms, 1,445 k-points): 32 s on 4 vCPUs (Intel Xeon)."]}}